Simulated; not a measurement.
{"formula": "Y6Au2Se3S", "space_group": "C2/m", "property": "plasma frequency and Fermi velocity", "method": {"name": "r²SCAN", "program": "The DFT code and BoltzTraP2 26.3.1", "known_error": "In our tests on 28 metals, its plasma frequencies missed the measured ones by 13% in the median and were mostly too high, most of all in the magnets Fe and FeSn, at 1.7 and 2.6 times the measured."}, "notes": ["BoltzTraP2 interpolated the bands from 557 irreducible k-points. The sums over the Fermi surface are at 300 K, without spin–orbit coupling. The plasma frequency is Drude's, unscreened. All electrons are taken to have one mean free path λ, which isn't calculated. Correlations that make electrons heavier are left out."], "structure": {"cell": {"a": 18.295, "b": 3.986, "c": 8.389, "beta": 107.81}, "sites": [["Y", "4i", 0.1606, 0, 0.1014], ["Y", "4i", 0.1671, 0, 0.6079], ["Y", "4i", 0.4921, 0, 0.2556], ["Au", "4i", 0.3229, 0, 0.1365], ["Se", "2a", 0, 0, 0], ["Se", "4i", 0.3402, 0, 0.6472], ["S", "2c", 0, 0, 0.5]], "relaxed_in": "r²SCAN", "starting_structure": "a calculated one from the Alexandria database"}, "values": {"plasma_frequency_eV": 2.72, "rms_fermi_velocity_1e5_m_per_s": 3.91, "resistivity_times_mean_free_path_1e-16_ohm_m2": 28.0, "lowest_plasma_frequency_eV": 2.16, "highest_plasma_frequency_eV": 3.16, "resistivity_times_mean_free_path_along_best_axis_1e-16_ohm_m2": 22.3, "resistivity_times_mean_free_path_along_worst_axis_1e-16_ohm_m2": 39.9}, "ground_state": {"method": "r²SCAN", "program": "dft", "energy_above_hull_meV_per_atom": 32, "magnetic_order": "none"}, "notes_on_the_results": {"notes": ["The plasma frequency is 3.16 eV at 11° from c, 2.74 along b and 2.16 at 11° from the normal to the bc plane, with a root mean square of 2.72. On their own k-mesh, these sums have 0.45 states per eV and atom at the Fermi level.", "The resistivity times λ is 22.3 × 10⁻¹⁶ Ω m² at 14° from c, 26.7 along b and 39.9 at 14° from the normal to the bc plane, with a harmonic mean of 28.0."]}, "run_times": {"this_property": ["r²SCAN single point with band energies, 5 runs (12 atoms, 160 k-points): from 12 s (bands at 86 k-points) to 33 s (bands at 320 k-points) on 16 vCPUs (AMD EPYC), summing to 2.2 min.", "BoltzTraP2, band interpolation and Boltzmann transport, 3 runs (12 atoms, 5 bands): from 3 s (86 irreducible k-points) to 7 s (205 irreducible k-points) on 4 vCPUs, summing to 14 s.", "Together these used 37 vCPU-minutes."]}}